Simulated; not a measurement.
{"formula": "SrTiO3", "space_group": "Pm-3m", "property": "core-level shift in X-ray photoemission", "of": {"line": "Ti 2p", "reference": "titanium, in space group 194"}, "method": {"name": "r²SCAN without spin–orbit coupling, with a core electron taken out of one atom in a supercell of 80 atoms, and the valence electrons relaxed (ΔSCF). Our own script subtracts the reference crystal's result", "program": "VASP 6.6.1, with our DFT code and pydefect 0.10.1 for a charged supercell's images", "known_error": "In our tests on 16 lines of oxides with a gap, 11 shifts were 0.4 to 1.5 eV above the measured ones, by 1.1 on average, and the others, which were Ti's and those of the narrow-gap Bi₂O₂Se, were up to 0.8 below them."}, "notes": ["The hole leaves the supercell charged. The screening part includes a correction of +0.37 eV for its periodic images, with the electrons' permittivity of 5.6 that our DFT code gives in r²SCAN.", "Counted from the valence band's top, as the known error's measurements of such crystals are too, a shift tells as much of that top as of the atom's charge. Counted from the Fermi level, as most spectra are, the line would lie higher by up to that top's real distance from the conduction band. The top is r²SCAN's, whose error differs between kinds of state, so a small shift between two crystals with unlike tops may be the functional's.", "A positive shift is a higher binding energy than the reference's. The initial-state part is from the level's depth in the ground state, and the screening part is positive where the hole is screened less well than in the reference. Satellites, vibrations and surfaces are left out.", "The level's depth is from the crystal's own cell, and the screening part from two runs of the supercell with the same settings, with the hole and without. There the hole's atom is a species of its own, and the others may have softer PAW files.", "The reference was calculated at its measured structure.", "The remaining notes are on the crystal's structure and ground state.", "The gap in r²SCAN is typically 20 to 30% too narrow, by our tests."], "structure": {"cell": {"a": 3.907}, "sites": [["Sr", "1a", 0, 0, 0], ["Ti", "1b", 0.5, 0.5, 0.5], ["O", "3c", 0, 0.5, 0.5]], "relaxed_in": "r²SCAN", "starting_structure": "a measured one from the Crystallography Open Database"}, "values": {"binding_energy_from_the_valence_band_top_eV": 455.45, "binding_energy_shift_eV": 1.65, "initial_state_part_eV": -0.13, "screening_part_eV": 1.79, "counted_from": "the valence band's top", "reference_counted_from": "the Fermi level"}, "measured": ["The measured binding energy of the core level of its Ti atoms is 455.95 eV, for the 2p3/2 line, counted from the valence band's top, by x-ray photoemission, on a Nb-doped single crystal (Chambers et al., arXiv:1006.1378, 2010)."], "ground_state": {"method": "r²SCAN", "program": "our DFT code", "energy_above_hull_meV_per_atom": 0, "magnetic_order": "none"}, "run_times": {"this_property": ["Our DFT code, r²SCAN DFPT permittivity and Born charges with their ground state (5 atoms, 500 k-points, 500-point k-mesh for the density and further k-points of its own for the field's response): 7 s on 4 vCPUs (Intel Xeon).", "pydefect, image-charge correction: 2 s on 4 vCPUs (AMD EPYC).", "Its runs, timed or not, include those on its reference."]}}